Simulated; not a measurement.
{"formula": "Ti3Ni2IrGa3", "space_group": "P-62m", "property": "orbital make-up of the electronic states", "method": {"name": "r²SCAN, with Löwdin's projections of the states", "program": "our DFT code", "known_error": "In our tests on 61 crystals, our DFT code and VASP agreed within 0.05 eV on a centre and 1 point on a share nine times in ten, but another choice of orbitals often changes a share by 10 to 60% of itself, and typically moves a centre by 0.1 eV, or by 0.3 for an early metal's d and 0.7 for a metal's p."}, "notes": ["Our DFT code projects the states on free atoms' orbitals, made orthogonal by Löwdin's method, and our own script averages over energy, so counts and shares are approximate.", "A shell's centre is the mean energy of the middle 80% of its filled states, over all its element's atoms, and its marks are the means around their 10% and 90% points. Its count includes its share of the bonds, so a formally empty shell has one too.", "Energies are from the Fermi level, and states are counted down to −12 eV, or −17 for Ti 3d, Ga 4s and Ga 4p. A shell may have gaps between its marks, so its centre is a mean and needn't be a level. Weight in a distant band can pull a mark far out, and the centre too.", "Densities of states are of both spins, and are converged to about 5%, except beside narrow peaks and in dips. Those at the Fermi level are averaged over about 0.1 eV, so beside a steep edge they take in its tail.", "The rest of the states lies in shells that aren't named, such as most elements' outer s, or in no orbital, as between the atoms. Most metals' empty p shells aren't projected on, so their neighbours' counts and shares take in part of that weight.", "These states are calculated without spin–orbit coupling, which would split Ir 5d."], "caution": "The crystal's structure or ground state is in some doubt; see the notes after the results.", "values": {"filled_shells": {"Ti 3d": {"electrons_per_atom": 2.9, "centre_eV": -2.04, "lower_mark_eV": -5.0, "upper_mark_eV": -0.4}, "Ni 3d": {"electrons_per_atom": 8.8, "centre_eV": -2.32, "lower_mark_eV": -3.3, "upper_mark_eV": -1.2}, "Ir 5d": {"electrons_per_atom": 8.0, "centre_eV": -3.49, "lower_mark_eV": -5.8, "upper_mark_eV": -1.6}, "Ga 4s": {"electrons_per_atom": 1.2, "centre_eV": -7.36, "lower_mark_eV": -9.5, "upper_mark_eV": -3.0}, "Ga 4p": {"electrons_per_atom": 2.6, "centre_eV": -3.43, "lower_mark_eV": -7.0, "upper_mark_eV": -0.8}}, "states_at_the_fermi_level_per_eV_per_atom": 0.4, "mean_states_per_eV_per_atom_in_ranges_from_the_fermi_level": {"−1.5 to 0 eV": 0.67, "−0.3 to 0 eV": 0.51, "0 to 0.3 eV": 0.4, "0 to 1.5 eV": 0.81}, "shares_at_the_fermi_level_percent": {"Ti 3d": 47, "Ni 3d": 25, "Ga 4p": 14, "Ir 5d": 7, "Ga 4s": 1, "the rest": 6}, "states_at_the_fermi_level_per_eV_per_atom_of_its_element": {"Ti 3d": 0.57, "Ni 3d": 0.45, "Ir 5d": 0.26, "Ga 4s": 0.011, "Ga 4p": 0.16}}, "structure": {"cell": {"a": 7.049, "c": 2.955}, "sites": [["Ti", "3f", 0.3778, 0, 0], ["Ni", "2d", "1/3", "2/3", 0.5], ["Ir", "1a", 0, 0, 0], ["Ga", "3g", 0.7003, 0, 0.5]], "relaxed_in": "r²SCAN", "starting_structure": "a calculated one from the Open Quantum Materials Database"}, "ground_state": {"method": "r²SCAN", "program": "our DFT code", "energy_above_hull_meV_per_atom": 72, "magnetic_order": "ferromagnetic"}, "notes_on_the_results": {"notes": ["Within 1.5 eV of the Fermi level the density of states, per eV and atom and averaged over about 0.1 eV, is highest (1.44) at +1.35 eV. Within 1.5 eV of the Fermi level it is lowest (0.36) at +0.10 eV.", "The remaining notes are on the crystal's structure and ground state.", "DFT often gives a metal weak moments that the real one lacks, so this one's may not be real."]}, "run_times": {"this_property": ["Our DFT code, r²SCAN single point with density of states (9 atoms, 432 k-points, 2,662-point k-mesh for the density of states, spin-polarised): 35 s on 16 vCPUs (AMD EPYC)."]}}